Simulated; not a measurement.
{"formula": "Ba3V2O8", "space_group": "R-3m", "property": "the optical frequencies, with the atoms that move in each", "method": {"name": "lattice dynamics at Γ, starting from the crystal as relaxed in RPBE", "program": "our DFT code", "run_in": "RPBE", "as_run": ["Our DFT code calculated the vibrations at Γ by perturbation theory in RPBE, for the relaxed crystal."], "in_general": "The harmonic frequencies at the zone centre of the primitive cell are calculated in the ground state's own method and magnetic order, for a metal or an insulator. They leave out the longitudinal shift, anharmonicity and the rest of the zone, so they can't show that a crystal is stable. Against 15 or more crystals' measurements, r²SCAN's and HSE06's highest frequency was typically 2 or 3% off, more if soft. Our DFT code gives the force constants, or VASP the forces on displaced atoms, from which our own scripts take them. The scripts impose the crystal's symmetry and the acoustic sum rule, and find the modes."}, "notes": ["Our DFT code calculated the vibrations at Γ by perturbation theory in RPBE, for the relaxed crystal."], "values": {"lowest_optical_vibration_at_Γ_in_cm⁻¹": 33, "highest_vibration_at_Γ_without_the_longitudinal_shift_in_cm⁻¹": 827}, "structure": {"cell": {"a": 5.96, "c": 21.672}, "sites": [["Ba", "3a", 0, 0, 0], ["Ba", "6c", 0, 0, 0.2065], ["V", "6c", 0, 0, 0.4068], ["O", "6c", 0, 0, 0.3277], ["O", "18h", 0.1591, 0.8409, 0.5667]], "relaxed_in": "RPBE", "starting_structure": "a measured one from the Crystallography Open Database"}, "notes_on_the_results": {"notes": ["Optical vibrations at Γ in cm⁻¹, each with the element that has the largest share of its kinetic energy: 33 (×2, 73% Ba), 37 (100% O), 68 (×2, 48% Ba), 79 (×2, 97% Ba), 80 (100% O), 93 (98% Ba), 107 (×2, 57% O), 115 (99% Ba), 127 (36% Ba), 146 (×2, 82% O), 148 (×2, 98% O), 159 (53% V), 307 (×2, 99% O), 330 (×2, 96% O), 339 (×2, 78% O), 357 (77% O), 366 (×2, 81% O), 395 (90% O), 739 (×2, 62% O), 743 (×2, 62% O), 771 (76% O), 793 (70% O), 813 (94% O), 827 (90% O). In a polar crystal these are the transverse frequencies.", "Each element's frequency in cm⁻¹, if one of its atoms moved in every primitive cell, all in step, with the other atoms held, as a root mean square over sites and directions: Ba 81, V 491 and O 440. The root mean square of all the frequencies at Γ, with the three acoustic ones as zero, is 397 cm⁻¹."]}, "run_times": {"this_calculation": ["Our DFT code, RPBE DFPT Γ-point phonons with their ground state (13 atoms, 50 k-points): 8 s on 16 vCPUs (AMD EPYC)."]}}